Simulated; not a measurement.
{"material": "amorphous Sc₀.₈Y₀.₂O₁.₅ on GaN", "family": "amorphous insulators on GaN and silicon carbide", "design": {"channel": "GaN", "host": "Sc", "guest": "Y", "share": 0.2, "nitrogen": 0}, "what": "one cell of amorphous Sc₀.₈Y₀.₂O₁.₅", "formula": "Sc32Y8O60", "method": "Quenched from the melt with the learned potential PET-MAD, which also gave the vibrations, and relaxed with its cell in r²SCAN (our DFT code). The gap with vibrations is from one snapshot, so its difference from the gap at rest is noisy. A gap is at Γ. It passes over one filled level for every 20 anions, and up to as many empty ones that are spread over fewer than ten atoms. Our DFT code is version 0.2.0, and VASP is version 6.6.1, in our patched build r10. PET-MAD gives forces in two ways, as the gradient of its energy and by a quicker direct prediction, which needn't agree with it. This cell was quenched with the gradient, and the glasses in the method's own check against measurements with the direct forces. The optical permittivity is from r²SCAN in VASP.", "check_against_measurements": {"summary": "Barriers for holes were compared with 18 photoemission values from three groups, mostly of simple oxides on GaN. A change of insulator within one group's values was 0.63 eV off, against 1.03 eV for predicting no change, but among the metal oxides alone it was hardly better than predicting no change. Barriers for electrons failed the same check (1.6 eV off, no better than no change), and oxynitrides, the interface's own dipole and the other properties are unchecked.", "properties": {"barrier for holes": {"bar": "missed, with an error in a change of 0.63 eV, where 0.5 was allowed and predicting no change gives 1.03", "least_change_taken_as_resolved": "0.65 eV"}}, "failed": {"barrier for electrons": "an error in a change of 1.63 eV, against a bar of 0.50 and 1.60 for predicting no change"}}, "known_limit": "Against 12 measured cases on GaN and SiC, ten of this method's conduction edges were within about 0.8 eV, as often high as low. MgO's was about 3 eV too low, and that of an oxide of Al and Ti 1.5 eV too high. So a change in the barrier for electrons between insulators was no better than predicting none.", "caveats": ["By our own rule, a cell is partly crystallised if its cations' strongest Bragg peak is over half a perfect crystal's. Glassy ones have 0.15 to 0.4 of it, and some lie between.", "The hybrid's gaps of these glasses can miss those of real films by about 2 eV either way. Silica's is 9.9 eV against a measured 8.9 (Afanas'ev and Stesmans, 2000), and MgO's barriers on GaN are 2.3 eV for holes and 0.1 for electrons, against a measured 1.2 and 2.8 (Supardan and colleagues, 2019)."], "quench_ps": 13.8, "partly_crystallised": false, "density_g_cm3": 3.822, "optical_permittivity_zz": 3.953, "gap_ev": {"r2scan": 4.33, "hse06": 5.409, "dielectric_dependent_pbe0": 6.185, "dielectric_dependent_pbe0_with_vibrations": 6.062}, "cations": {"Sc": {"anions_around": 5.562, "median_bond_angstrom": 2.091}, "Y": {"anions_around": 6.625, "median_bond_angstrom": 2.299}}, "largest_force_left_ev_angstrom": 0.054, "structure_from_learned_potential": {"lattice_angstrom": [[11.181, 0.0, 0.0], [0.0, 11.181, 0.0], [0.0, 0.0, 11.181]], "sites_fractional": [["Sc", 0.9094, 0.8878, 0.178], ["Sc", 0.6087, 0.6653, 0.8129], ["Sc", 0.8326, 0.2135, 0.2099], ["Sc", 0.3576, 0.5599, 0.6887], ["Sc", 0.1218, 0.4179, 0.5455], ["O", 0.3828, 0.138, 0.4675], ["O", 0.4199, 0.4007, 0.6343], ["Sc", 0.6027, 0.4179, 0.2464], ["O", 0.076, 0.5722, 0.1461], ["O", 0.142, 0.0491, 0.7649], ["O", 0.0006, 0.4071, 0.4099], ["O", 0.1471, 0.0538, 0.4025], ["O", 0.8215, 0.406, 0.8754], ["Sc", 0.9838, 0.2005, 0.9791], ["O", 0.9539, 0.6712, 0.6452], ["O", 0.0004, 0.5625, 0.9036], ["O", 0.7957, 0.8543, 0.0324], ["O", 0.2189, 0.3911, 0.0698], ["Sc", 0.4986, 0.7933, 0.5934], ["O", 0.5788, 0.0262, 0.9471], ["Y", 0.7602, 0.2808, 0.7424], ["O", 0.9466, 0.0594, 0.2303], ["Sc", 0.6403, 0.9046, 0.3288], ["O", 0.7905, 0.1393, 0.051], ["Sc", 0.2382, 0.2134, 0.4119], ["O", 0.4313, 0.7182, 0.7518], ["Sc", 0.1532, 0.7247, 0.169], ["Sc", 0.0393, 0.9182, 0.4422], ["O", 0.5272, 0.2435, 0.2212], ["O", 0.8844, 0.1941, 0.5861], ["O", 0.2832, 0.6584, 0.0349], ["O", 0.0532, 0.8389, 0.283], ["O", 0.3119, 0.937, 0.9294], ["Y", 0.7804, 0.998, 0.9054], ["O", 0.4646, 0.6192, 0.5397], ["Sc", 0.4296, 0.9873, 0.0544], ["Sc", 0.8984, 0.5269, 0.7533], ["Y", 0.5331, 0.076, 0.7518], ["O", 0.2079, 0.5765, 0.5868], ["O", 0.7239, 0.3623, 0.1213], ["Sc", 0.5791, 0.481, 0.5857], ["O", 0.5593, 0.5055, 0.771], ["O", 0.2096, 0.2152, 0.2312], ["O", 0.1099, 0.2643, 0.8713], ["O", 0.7573, 0.4378, 0.6141], ["Sc", 0.3809, 0.8448, 0.2918], ["Sc", 0.671, 0.7316, 0.1145], ["Sc", 0.1374, 0.0505, 0.2092], ["O", 0.1624, 0.8632, 0.5574], ["O", 0.8843, 0.9125, 0.5361], ["Sc", 0.8579, 0.3483, 0.4908], ["O", 0.3045, 0.4908, 0.8438], ["O", 0.1616, 0.2372, 0.5779], ["Sc", 0.9092, 0.7219, 0.9521], ["O", 0.4271, 0.9469, 0.6553], ["O", 0.547, 0.4157, 0.4193], ["O", 0.5952, 0.2508, 0.8366], ["O", 0.5278, 0.8825, 0.1843], ["O", 0.6884, 0.056, 0.3971], ["Sc", 0.2441, 0.1403, 0.8972], ["Sc", 0.1209, 0.7213, 0.6528], ["Y", 0.2659, 0.0363, 0.6088], ["O", 0.7683, 0.811, 0.2603], ["O", 0.7903, 0.6719, 0.82], ["O", 0.2339, 0.3983, 0.3958], ["O", 0.1788, 0.7621, 0.8165], ["Sc", 0.1706, 0.5207, 0.9645], ["Sc", 0.7733, 0.0556, 0.5605], ["Sc", 0.0381, 0.2087, 0.7112], ["Y", 0.1029, 0.4037, 0.2334], ["O", 0.895, 0.1536, 0.8289], ["O", 0.3639, 0.1819, 0.7727], ["O", 0.6365, 0.1798, 0.6062], ["O", 0.2945, 0.6936, 0.2921], ["O", 0.4089, 0.4564, 0.2189], ["O", 0.4759, 0.3889, 0.0049], ["O", 0.4996, 0.8527, 0.4235], ["O", 0.3821, 0.1567, 0.0286], ["O", 0.6577, 0.743, 0.6462], ["Sc", 0.4422, 0.3561, 0.8163], ["Sc", 0.8539, 0.4581, 0.038], ["Sc", 0.3573, 0.3003, 0.1377], ["Y", 0.6037, 0.2256, 0.0287], ["O", 0.7183, 0.9747, 0.7181], ["O", 0.9911, 0.3911, 0.6683], ["O", 0.9344, 0.8718, 0.8279], ["O", 0.2861, 0.9468, 0.1838], ["O", 0.7557, 0.2986, 0.3534], ["O", 0.0995, 0.0665, 0.0164], ["Sc", 0.8278, 0.8037, 0.6802], ["Sc", 0.4458, 0.5576, 0.0703], ["O", 0.9589, 0.3175, 0.1236], ["Sc", 0.1003, 0.9141, 0.8916], ["Y", 0.5589, 0.2076, 0.4252], ["Sc", 0.3419, 0.7642, 0.8971], ["Y", 0.369, 0.5355, 0.3903], ["O", 0.807, 0.6231, 0.0677], ["O", 0.0416, 0.8175, 0.047], ["O", 0.5301, 0.7046, 0.976], ["O", 0.5849, 0.5919, 0.187]]}, "structure_after_r2scan": {"lattice_angstrom": [[11.09, 0.391, 0.101], [0.391, 10.774, 0.025], [0.101, 0.025, 11.323]], "sites_fractional": [["Sc", 0.907, 0.9119, 0.1518], ["Sc", 0.6403, 0.6437, 0.8136], ["Sc", 0.8299, 0.2025, 0.2136], ["Sc", 0.341, 0.5948, 0.6904], ["Sc", 0.0787, 0.4548, 0.5387], ["O", 0.3838, 0.1595, 0.4914], ["O", 0.4311, 0.4313, 0.6614], ["Sc", 0.5883, 0.4003, 0.2597], ["O", 0.1244, 0.5856, 0.1474], ["O", 0.1454, 0.0624, 0.7585], ["O", 0.9651, 0.4254, 0.4046], ["O", 0.199, 0.0416, 0.3817], ["O", 0.8377, 0.3818, 0.9037], ["Sc", 0.9466, 0.2181, 0.9591], ["O", 0.9749, 0.6078, 0.6347], ["O", 0.0622, 0.5742, 0.8826], ["O", 0.81, 0.8394, 0.0036], ["O", 0.2188, 0.3664, 0.0236], ["Sc", 0.5235, 0.7985, 0.5947], ["O", 0.5696, 0.9995, 0.9526], ["Y", 0.7342, 0.2928, 0.7504], ["O", 0.963, 0.0693, 0.2619], ["Sc", 0.625, 0.9222, 0.3242], ["O", 0.8157, 0.0882, 0.0644], ["Sc", 0.2406, 0.2351, 0.4153], ["O", 0.4798, 0.712, 0.7517], ["Sc", 0.1745, 0.7604, 0.1732], ["Sc", 0.0221, 0.9386, 0.4208], ["O", 0.497, 0.2451, 0.245], ["O", 0.9043, 0.1376, 0.5504], ["O", 0.3149, 0.6893, 0.0496], ["O", 0.0311, 0.8379, 0.2739], ["O", 0.3149, 0.9326, 0.914], ["Y", 0.7649, 0.9837, 0.8849], ["O", 0.4387, 0.6483, 0.5436], ["Sc", 0.4038, 0.9763, 0.0581], ["Sc", 0.9466, 0.4846, 0.7908], ["Y", 0.4983, 0.0738, 0.7775], ["O", 0.2026, 0.5868, 0.5806], ["O", 0.7003, 0.31, 0.1263], ["Sc", 0.576, 0.506, 0.5832], ["O", 0.6183, 0.4702, 0.7845], ["O", 0.195, 0.2492, 0.2366], ["O", 0.0628, 0.2955, 0.842], ["O", 0.697, 0.3592, 0.5704], ["Sc", 0.3482, 0.9083, 0.3251], ["Sc", 0.7086, 0.721, 0.1014], ["Sc", 0.1366, 0.0829, 0.1943], ["O", 0.1398, 0.8798, 0.5482], ["O", 0.8853, 0.8676, 0.5249], ["Sc", 0.8515, 0.3143, 0.4849], ["O", 0.3565, 0.5429, 0.8726], ["O", 0.1392, 0.2488, 0.5631], ["Sc", 0.9457, 0.7189, 0.9384], ["O", 0.4207, 0.9456, 0.6584], ["O", 0.5213, 0.4375, 0.4239], ["O", 0.5981, 0.2278, 0.8664], ["O", 0.4942, 0.952, 0.2102], ["O", 0.6836, 0.0526, 0.4219], ["Sc", 0.22, 0.2119, 0.9157], ["Sc", 0.1001, 0.7424, 0.6577], ["Y", 0.2568, 0.0312, 0.5955], ["O", 0.7581, 0.8365, 0.2293], ["O", 0.8229, 0.6431, 0.819], ["O", 0.2036, 0.4268, 0.3957], ["O", 0.2261, 0.7559, 0.7826], ["Sc", 0.2028, 0.5445, 0.9848], ["Sc", 0.7715, 0.0197, 0.5745], ["Sc", 0.0193, 0.1935, 0.6916], ["Y", 0.0706, 0.4257, 0.2375], ["O", 0.8747, 0.1368, 0.8134], ["O", 0.3587, 0.2235, 0.8035], ["O", 0.6351, 0.1391, 0.6473], ["O", 0.2886, 0.7424, 0.3144], ["O", 0.4021, 0.488, 0.2174], ["O", 0.478, 0.3813, 0.0219], ["O", 0.4996, 0.8579, 0.4264], ["O", 0.3693, 0.1556, 0.0495], ["O", 0.6759, 0.666, 0.6169], ["Sc", 0.4591, 0.3758, 0.8346], ["Sc", 0.7953, 0.4471, 0.0639], ["Sc", 0.3499, 0.3175, 0.1491], ["Y", 0.5791, 0.1861, 0.0532], ["O", 0.7138, 0.8974, 0.7134], ["O", 0.9294, 0.3666, 0.6508], ["O", 0.9842, 0.8348, 0.791], ["O", 0.2576, 0.9388, 0.1661], ["O", 0.7389, 0.2912, 0.3485], ["O", 0.0964, 0.1044, 0.0113], ["Sc", 0.8322, 0.7438, 0.653], ["Sc", 0.4698, 0.5629, 0.0683], ["O", 0.9357, 0.3248, 0.1298], ["Sc", 0.1309, 0.922, 0.8776], ["Y", 0.5649, 0.224, 0.4728], ["Sc", 0.3732, 0.7546, 0.8897], ["Y", 0.3421, 0.5645, 0.3988], ["O", 0.8582, 0.6129, 0.0708], ["O", 0.0534, 0.8377, 0.0312], ["O", 0.5647, 0.6997, 0.976], ["O", 0.6385, 0.5524, 0.1551]]}, "run_times": ["r²SCAN and HSE06 on the channel's crystal in our DFT code (4 atoms): 11 s on 16 vCPUs (Intel Xeon).", "melt and quench of the insulator on the channel with PET-MAD, 10 runs (287 atoms): 608 to 1,584 s each on 16 vCPUs (AMD EPYC, Intel Xeon).", "r²SCAN relaxation of the stack in our DFT code, 10 runs (377 atoms): 322 to 886 s each on 16 vCPUs (AMD EPYC, Intel Xeon).", "melt, quench and vibrations of the glass with PET-MAD, on its energy's gradient, 6 runs (100 atoms): 3,482 to 4,461 s each on 4 vCPUs (AMD EPYC).", "r²SCAN relaxation of the glass in our DFT code, 6 runs (100 atoms): 92 to 617 s each on 16 vCPUs (AMD EPYC, Intel Xeon).", "levels of the glass in our DFT code, once with HSE06 and twice with dielectric-dependent PBE0, 6 runs (100 atoms): 216 to 330 s each on 16 vCPUs (AMD EPYC, Intel Xeon)."]}